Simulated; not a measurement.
{"molecule": "BBr3(PMe3)", "what": "The cross section and rate for the ionisation of tribromo(trimethylphosphine)boron by electrons, with its polarisability, in the gas", "formula": "C3H9BBr3P", "ligands": {"PMe3": "trimethylphosphine"}, "about": "Each species is calculated as one molecule in vacuum, in its lowest form found. Molecules are chosen to fill series, and some have never been made.", "series": ["The ions of MBr3(PMe3), in the gas", "The ions of B(PMe3)X3, in the gas", "The ions of BBr3L (L neutral), in the gas"], "method": {"structure": "The lowest form found of the neutral, a singlet, from starts that the learned potential OrbMol-v2 proposed. It was relaxed in ωB97X-D3(BJ), in PySCF.", "cross_section": "The binary-encounter-Bethe (BEB) model of Kim and Rudd (Phys. Rev. A 50, 3954), a formula with no fitted constant, on the binding and kinetic energies of Hartree–Fock orbitals from PySCF 2.15.1. Those are in def2-TZVP. The level with the largest share (94%) of the orbital that ωB97X-D3(BJ)'s ion lacks is moved to ωB97M-V's vertical ionisation energy, as is any that lies above that, and the others keep Hartree–Fock's energies, which are often too deep. The rates depend strongly on those levels, so they're rougher than the peak. It's the total over all the ions that a collision gives, but leaves out excitation followed by autoionisation. Orbitals of like energies are listed together. Atoms beyond Ne have that basis uncontracted, and SBKJC core potentials, after Huo and Kim (Chem. Phys. Lett. 319, 576). Ionisation from those cores is left out.", "on_G₀W₀'s_levels": "The same sum, on ωB97X-D3(BJ)'s orbitals in that basis, with their binding energies from PySCF's G₀W₀ (density-fitted, by analytic continuation), and with no level moved. Each estimates a band of the photoelectron spectrum, without spin–orbit coupling, though beyond about 20 eV a real band often breaks up into satellites. Levels that DFT puts deeper than 40 eV only keep DFT's energies, and are marked so. A level's make-up is Löwdin's, in the free atoms' orbitals.", "dipole_and_polarisability": "ωB97M-V without its VV10 term, in PySCF, with all electrons in x2c-TZVPPall and diffuse functions. The polarisability is the electronic part alone, from the dipole in small static fields."}, "checks_against_measurements": ["On 13 measured peak cross sections of main-group molecules (etchants, CO2 and halides of Si, Ga, Ge and Sn), BEB on Hartree–Fock's levels is off by a mean of 1.54 Å² (20.6%), and it misses the limits that were set beforehand (20% in values, 50% in their differences, and 85% of those with the right sign). Its mean signed error is -9.8%, and its largest is 3.71 Å². Its differences between related molecules are 38% off, and 10 of the 11 that are clearly not zero have the right sign. On those 13, BEB on G₀W₀'s levels is off by 22.7%, and misses the limits too. On 7 more (alcohols, oxides of nitrogen and C2H2), which are too few to judge, the two are off by 12.5% and 20.6%, or 16.1% and 19.5% with a rough value for SiMe4.", "The rates, and the cross sections away from the peak, aren't checked.", "On 240 measured photoelectron bands up to 20 eV, of 50 small closed-shell molecules with no metal (matched in order), G₀W₀ is off by a mean of 0.24 eV (1.6%) and at most 1.0 eV, which passes the limit of 3% that was set beforehand. On 58 measured first bands of closed shells, many with heavy atoms, G₀W₀ is off by a mean of 0.15 eV (1.3%) and at most 0.5 eV, which passes the limit of 3% that was set beforehand. Radicals' aren't checked.", "On 16 measured polarisabilities (of hydrides, halides, three metallocenes and OsO4), ωB97M-V is off by a mean of 0.31 Å³ (3.6%), which passes the limit of 6% that was set beforehand, as do its trends. It had no case like this one, so this counts as unchecked."], "vertical_ionisation_energy_eV": {"ωB97M-V": 9.33, "PBE0-D3(BJ)": 8.92, "r²SCAN-D4": 8.74, "B2GP-PLYP-D3(BJ)": 9.14, "CCSD(T)": 9.36}, "Hartree–Fock_orbitals_[binding_eV,kinetic_eV,electrons]": [[10.0, 19.8, 2, "moved to the ionisation energy"], [10.1, 21.0, 2], [10.4, 19.5, 4], [11.1, 18.2, 4], [13.2, 20.7, 4], [13.6, 20.8, 2], [14.3, 27.4, 4], [15.8, 27.8, 2], [16.5, 25.4, 6], [17.2, 24.0, 4], [18.2, 22.5, 2], [21.7, 22.5, 2], [26.8, 31.6, 4], [27.3, 15.7, 4], [28.4, 16.3, 2], [29.8, 21.0, 2], [209.4, 296.9, 2], [306.5, 435.9, 6]], "BEB_cross_section_Å²": {"10 eV": 0.136, "12 eV": 1.62, "15 eV": 4.79, "20 eV": 10.7, "30 eV": 18.6, "50 eV": 24.6, "70 eV": 25.3, "100 eV": 24.0, "200 eV": 18.3, "500 eV": 10.4, "1000 eV": 6.2}, "its_peak": {"eV": 66, "Å²": 25.4}, "BEB_rate_coefficient_for_Maxwellian_electrons_m³_per_s": {"kT = 2 eV": {"value": 8.1e-16, "with_the_methods'_highest_and_lowest_ionisation_energies": [8.1e-16, 9.3e-16]}, "kT = 3 eV": {"value": 6.3e-15, "with_the_methods'_highest_and_lowest_ionisation_energies": [6.3e-15, 6.8e-15]}, "kT = 5 eV": {"value": 3.9e-14, "with_the_methods'_highest_and_lowest_ionisation_energies": [3.9e-14, 4.1e-14]}, "kT = 10 eV": {"value": 1.9e-13, "with_the_methods'_highest_and_lowest_ionisation_energies": [1.9e-13, 2e-13]}}, "on_G₀W₀'s_levels": {"G₀W₀_levels_[binding_eV,kinetic_eV,electrons,make-up]": [[9.4, 20.6, 4, "88% Br 4p"], [9.8, 19.7, 4, "98% Br 4p"], [10.4, 18.3, 4, "98% Br 4p"], [12.5, 21.9, 6, "50% Br 4p"], [13.4, 27.2, 4, "49% C 2p"], [14.8, 28.4, 2, "60% C 2p, 38% H 1s"], [15.4, 24.5, 2, "31% Br 4p, 28% C 2p"], [15.4, 26.3, 4, "59% C 2p, 34% H 1s"], [16.0, 24.1, 4, "56% C 2p, 27% H 1s"], [16.7, 22.9, 2, "37% C 2p"], [19.5, 23.6, 2, "24% C 2p, 20% H 1s"], [23.1, 14.5, 4, "79% Br 4s"], [23.6, 33.9, 4, "50% C 2s, 33% H 1s"], [24.2, 17.1, 2, "60% Br 4s"], [25.7, 19.9, 2, "28% C 2s, 23% P 3s"], [188.7, 296.6, 2, "100% B 1s", "DFT's"], [280.5, 435.4, 6, "99% C 1s", "DFT's"]], "BEB_cross_section_Å²": {"10 eV": 0.291, "12 eV": 2.34, "15 eV": 6.23, "20 eV": 13.1, "30 eV": 22.0, "50 eV": 28.1, "70 eV": 28.6, "100 eV": 26.8, "200 eV": 20.2, "500 eV": 11.4, "1000 eV": 6.77}, "its_peak": {"eV": 63, "Å²": 28.7}, "BEB_rate_coefficient_for_Maxwellian_electrons_m³_per_s": {"kT = 2 eV": 1.1e-15, "kT = 3 eV": 8.3e-15, "kT = 5 eV": 4.9e-14, "kT = 10 eV": 2.3e-13}, "agreement": "Its first level, at 9.37 eV, is within 1% of ωB97M-V's vertical ionisation energy without its spin–orbit shift. Its peak is 13% above that on Hartree–Fock's levels, and its rate at kT = 3 eV is 31% above theirs."}, "in_ωB97M-V": {"dipole_moment_D": 7.11, "mean_polarisability_Å³": 20.9}, "atoms_in_ωB97X-D3(BJ)_Å": "B 0.000 0.000 0.000; Br 1.204 0.813 -1.368; Br -1.679 -0.730 -0.793; Br -0.345 1.219 1.541; C -0.009 -2.368 1.979; P 0.956 -1.517 0.721; C 1.348 -2.718 -0.561; C 2.509 -1.017 1.482; H 0.547 -3.228 2.378; H -0.237 -1.660 2.787; H -0.953 -2.706 1.529; H 0.411 -3.058 -1.023; H 1.961 -2.226 -1.329; H 1.892 -3.574 -0.137; H 3.127 -0.517 0.724; H 2.292 -0.303 2.288; H 3.041 -1.890 1.886", "run_times": ["ωB97X-D3(BJ) relaxations of a neutral species, with its vibrations, and its single points in four functionals and with spin–orbit coupling, and its ions at that structure, its Hartree–Fock orbitals and its dipole in small fields, in PySCF (17 atoms): 1,710 s on 8 vCPUs (Intel Xeon).", "ωB97X-D3(BJ) single points of a neutral and its cation, with the neutral's Hartree–Fock orbitals and G0W0 levels, in PySCF (17 atoms): 378 s on 8 vCPUs (Intel Xeon)."]}